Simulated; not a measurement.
{"formula": "Sm(HCO2)3", "space_group": "R3m", "property": "relaxed structure and formation energy", "method": {"name": "r²SCAN", "program": "our DFT code", "known_error": "On compounds of trivalent lanthanides with 4f in the core in our tests, it missed measured volumes by 1.5% and five formation enthalpies by 0.1 eV per atom on average. Its competing phases and elements may have used any of our builds. Put on one zero, their energies agreed within 0.13 meV per atom in nine of ten, but about one magnetic run in fifty ended in another state."}, "notes": ["A learned potential took the relaxation's first steps, and DFT finished it. No distortion of lower symmetry was looked for, except any that an order of spins or orbitals brings, so the crystal may be unstable against one.", "The hull is built from a list of measured and predicted phases of these elements, in the same method. Most of those were relaxed by a learned potential and then loosely by DFT, which in a few left the potential's cell as it was.", "The formation energy leaves out zero-point energy, which matters with so much hydrogen.", "An organic compound can lie far above the hull and still keep, since its bonds change only over high barriers.", "A label such as O1 counts that element's sites, in the structure's order.", "Our list of phases has no other structure of this formula, so none was compared.", "Sm is calculated as trivalent, with its 4f electrons held in the core, so their moment and levels are left out. Its PAW file is pslibrary's, regenerated with an added f projector that was set by agreement with VASP.", "Holding 4f in the core leaves false steps in formation energy from one lanthanide to the next. In our tests against measurement, and relative to La₂O₃, the sesquioxides in plain r²SCAN are bound too weakly by 0.4 eV for each Pr, 0.25 for Nd and 0.1 for Sm, and too strongly by up to 0.1 for Tb to Er and 0.2 for Tm. Gd's and Lu's, with 4f in the valence, are 0.15 and 0.2 too weak on that scale. The steps are smaller in alloys. The energy above the hull mostly cancels these steps. A frozen 4f shell overstates the lanthanides' contraction. In our r²SCAN tests against measured cells, insulators' volumes were typically 2% too large with Pr or Nd and 1 to 2% too small with Dy to Tm, against 0.5% too large with Y, La or Lu. Sm's empty 4f level may really lie below the conduction band, and narrow the gap.", "The gap in r²SCAN is usually too narrow, unless a real 4f level lies inside it."], "values": {"formation_energy_eV_per_atom": -1.55, "energy_above_hull_meV_per_atom": 125, "band_gap_eV": 4.66, "gap_is_direct": true, "least_direct_gap_eV": 4.66, "density_g_per_cm3": 3.7, "volume_Å3_per_atom": 9.85, "magnetic_order_without_4f_moments": "none", "dimensions_of_bonding": 3, "is_polar": true, "nearest_neighbours_Å": {"H–C": 1.1, "C–O": 1.25, "Sm–O": 2.42}, "neighbours": {"Sm": "9 O (3 at 2.42, 3 at 2.52 and 3 at 2.55 Å)", "H": "1 C at 1.10 Å", "C": "1 H at 1.10 Å and 2 O at 1.25 and 1.27 Å (O–C–O 124°)", "O1": "1 C at 1.25 Å and 1 Sm at 2.42 Å", "O2": "1 C at 1.27 Å and 2 Sm at 2.52 and 2.55 Å"}, "lowest_mixture_of_other_formulas": [{"formula": "Sm2(CO3)3", "space_group": "I2_13", "share_of_atoms": 0.538, "formation_energy_eV_per_atom": -2.438, "structure_is_by_analogy": true}, {"formula": "H2O", "space_group": "Cmc2_1", "share_of_atoms": 0.346, "formation_energy_eV_per_atom": -1.045, "structure_is_from": "the Materials Project"}, {"formula": "C", "share_of_atoms": 0.115}], "energy_above_that_mixture_meV_per_atom": 125}, "measured": ["Measured at an unlisted temperature: a = 10.503 Å and c = 4.006 Å (Xu et al., Acta Crystallographica E, 2006; COD 2209751). The relaxed volume is 0.4% larger. In the measured cell, the relaxed fractional coordinates put every atom but H within 0.03 Å of its measured place, and every H within 0.15 Å. A measured place of H is often rough, above all where it was found with X-rays, which hardly see H and put it too near the atom that it is bonded to.", "Measured: volume 9.81 Å³/atom (293 K, diffraction)."], "structure": {"cell": {"a": 10.493, "c": 4.029}, "sites": [["Sm", "3a", 0, 0, 0], ["H", "9b", 0.1614, 0.8386, 0.469], ["C", "9b", 0.18, 0.82, 0.2101], ["O", "9b", 0.1329, 0.8671, 0.9834], ["O", "9b", 0.2489, 0.7511, 0.162]], "relaxed_in": "r²SCAN", "before_relaxation": {"source": "a measured one from the Crystallography Open Database", "space_group": "R3m", "cell": {"a": 10.503, "c": 4.006}, "sites": [["Sm", "3a", 0, 0, 0], ["H", "9b", 0.1633, 0.8367, 0.4349], ["C", "9b", 0.1792, 0.8208, 0.2069], ["O", "9b", 0.1324, 0.8676, 0.9849], ["O", "9b", 0.2478, 0.7522, 0.1639]]}}, "notes_on_the_results": {"notes": ["Through its 9 O, Sm shares faces with 2 Sm. That count leaves out C.", "The formation energy is relative to rhombohedral Sm, H₂ molecules, graphite and O₂ molecules.", "The relaxed crystal is itself among the listed phases, one from the Materials Project, and the Materials Project or the COD lists a sample in its space group.", "No moments survive from a start with parallel spins.", "The band gap is direct, at the zone-boundary point k = (0, 1, 0.5). Here k is in the reciprocal axes of the conventional cell."]}, "run_times": {"relaxation_and_ground_state": ["Our DFT code, r²SCAN single point, 2 runs (13 atoms): 12 s (320 k-points) and 13 s (112 k-points, spin-polarised) on 4 vCPUs (AMD EPYC).", "Our DFT code, r²SCAN relaxation (13 atoms, 112 k-points, 6 steps): 12 s on 4 vCPUs (AMD EPYC).", "Our DFT code, r²SCAN single point with band energies, 2 runs (13 atoms, 112 k-points): 7 s (bands at 4 k-points) and 13 s (bands at 78 k-points) on 4 vCPUs (AMD EPYC).", "Together these used 3.8 vCPU-minutes."]}}